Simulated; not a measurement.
{"formula": "AgTaS3", "space_group": "Cmcm", "property": "Seebeck coefficient against doping and temperature", "of": {"carriers": "holes"}, "method": {"name": "Boltzmann equation at a constant relaxation time, on HSE06's bands with spin–orbit coupling, as our own script fitted them to its levels and r²SCAN's", "program": "The DFT code and BoltzTraP2 26.3.1", "known_error": "In our tests on five undoped semimetals at 300 K, it had the wrong sign in two, and missed the measured coefficients by 8 to 79 μV/K, while it gave another, Fe₂VAl, a false gap of about 1 eV. In later tests with the DFT code on ScAs and WSi₂, whose bands overlap by over 1 eV, it had the right signs, and missed their small coefficients by up to 7 μV/K. In our tests on 16 doped crystals with gaps under 1 eV in r²SCAN, it missed 66 measured coefficients by 20 μV/K in the median, and nine in ten by under 70."}, "notes": ["BoltzTraP2 interpolated the bands from 177 k-points that symmetry leaves distinct, and misses further points near the edges by about 1 meV.", "Each mass is that of one parabolic band with as many holes and the same conductivity or Seebeck coefficient. Those are of the holes alone, and count the undoped crystal's own among them.", "The values without an axis are for grains of all orientations side by side.", "While one sign of carrier conducts, the coefficient depends on how the relaxation time changes with energy, and not on its length. The second set of values has scattering in proportion to the density of states, which in doped crystals missed measurements by more, nearly always falling short, and sometimes had the wrong sign.", "Doping only moves the Fermi level in the static crystal's bands, which is crude at 10²¹ per cm³. Phonon drag and polarons are left out, and whether the crystal can be so doped or so heated isn't calculated.", "The remaining notes are on the crystal's structure and ground state.", "A real form can lie above another if it is made at high pressure or temperature. DFT can also misrank two forms, as r²SCAN puts rutile above anatase, and hcp Co above bcc.", "r²SCAN puts Cu's and Ag's filled d levels too high, so such a compound's gap is typically 0.6 to 1.1 eV too narrow, and can close."], "caution": "Some of these results are doubtful; see the notes after them.", "structure": {"cell": {"a": 3.387, "b": 14.139, "c": 7.781}, "sites": [["Ag", "4a", 0, 0, 0], ["Ta", "4c", 0, 0.2627, 0.25], ["S", "4c", 0, 0.8962, 0.25], ["S", "8f", 0, 0.3266, 0.5707]], "relaxed_in": "r²SCAN", "starting_structure": "a measured one from the Crystallography Open Database"}, "values": {"net_doping_per_cm3": [1e+18, 1e+19, 1e+20, 1e+21], "seebeck_coefficient_microvolt_per_K": {"300 K": [419, 227, 75, null], "600 K": [337, 310, 135, null], "900 K": [92, 279, 180, 70]}, "seebeck_coefficient_with_scattering_by_density_of_states_microvolt_per_K": {"300 K": [371, 184, 49, null], "600 K": [278, 262, 95, null], "900 K": [65, 227, 128, -14]}, "seebeck_coefficient_by_axis_microvolt_per_K": {"a": {"300 K": [424, 232, 79, null], "600 K": [233, 314, 140, null], "900 K": [-52, 225, 187, 89]}, "b": {"300 K": [429, 236, 83, null], "600 K": [254, 320, 145, null], "900 K": [-13, 246, 190, 73]}, "c": {"300 K": [416, 224, 72, null], "600 K": [388, 306, 131, null], "900 K": [189, 303, 175, 64]}}, "conductivity_over_relaxation_time_1e18_per_ohm_m_s": {"300 K": [0.065, 0.64, 6.0, null], "600 K": [0.088, 0.62, 5.8, null], "900 K": [0.42, 0.72, 5.6, 40]}, "conductivity_over_relaxation_time_by_axis_1e18_per_ohm_m_s": {"a": {"300 K": [0.028, 0.28, 2.8, null], "600 K": [0.045, 0.28, 2.8, null], "900 K": [0.27, 0.37, 2.7, 21]}, "b": {"300 K": [0.03, 0.3, 3.1, null], "600 K": [0.049, 0.31, 3.1, null], "900 K": [0.28, 0.4, 3.1, 24]}, "c": {"300 K": [0.14, 1.4, 12, null], "600 K": [0.17, 1.3, 12, null], "900 K": [0.7, 1.4, 11, 73]}}, "undoped_seebeck_coefficient_microvolt_per_K": {"300 K": 65, "600 K": 53, "900 K": 48}, "undoped_seebeck_coefficient_with_scattering_by_density_of_states_microvolt_per_K": {"300 K": -43, "600 K": 6, "900 K": 28}, "undoped_seebeck_coefficient_by_axis_microvolt_per_K": {"a": {"300 K": -236, "600 K": -125, "900 K": -98}, "b": {"300 K": -213, "600 K": -100, "900 K": -60}, "c": {"300 K": 281, "600 K": 183, "900 K": 152}}, "undoped_conductivity_over_relaxation_time_1e18_per_ohm_m_s": {"300 K": 0.00042, "600 K": 0.061, "900 K": 0.41}, "undoped_conductivity_over_relaxation_time_by_axis_1e18_per_ohm_m_s": {"a": {"300 K": 0.00027, "600 K": 0.04, "900 K": 0.27}, "b": {"300 K": 0.00027, "600 K": 0.041, "900 K": 0.28}, "c": {"300 K": 0.00072, "600 K": 0.1, "900 K": 0.67}}, "undoped_carriers_of_each_sign_per_cm3": {"300 K": 3400000000000000.0, "600 K": 5.3e+17, "900 K": 3.9e+18}, "fermi_level_below_the_valence_band_top_eV": {"300 K": [-0.06, 0.01, 0.13, null], "600 K": [-0.17, -0.05, 0.11, null], "900 K": [-0.2, -0.12, 0.08, 0.48]}, "conductivity_mass_in_electron_masses": {"300 K": [0.43, 0.44, 0.47, null], "600 K": [0.46, 0.46, 0.48, null], "900 K": [0.48, 0.49, 0.51, 0.71]}, "seebeck_mass_in_electron_masses": {"300 K": [0.56, 0.56, 0.56, null], "600 K": [0.56, 0.56, 0.57, null], "900 K": [0.57, 0.57, 0.58, 0.8]}, "highest_power_factor_over_relaxation_time_1e10_W_per_m_K2_s": {"300 K": 4.0, "600 K": 11, "900 K": 20}, "doping_at_that_power_factor_per_cm3": {"300 K": 3e+19, "600 K": 9e+19, "900 K": 1e+21}, "seebeck_coefficient_at_that_power_factor_microvolt_per_K": {"300 K": 136, "600 K": 140, "900 K": 70}, "with_a_coefficient_of_at_least_100_microvolt_per_K": {"highest_power_factor_over_relaxation_time_1e10_W_per_m_K2_s": {"900 K": 19}, "doping_at_that_power_factor_per_cm3": {"900 K": 2e+20}, "seebeck_coefficient_at_that_power_factor_microvolt_per_K": {"900 K": 130}}, "gap_of_these_bands_eV": 0.41}, "ground_state": {"method": "r²SCAN", "program": "dft", "energy_above_hull_meV_per_atom": 11, "magnetic_order": "none"}, "notes_on_the_results": {"notes": ["The bands are r²SCAN's, corrected by a fit to HSE06's own levels at 42 k-points. Near the edges the fit misses a point that is left out of it by about 2 meV, on average.", "The bands have a gap of 0.41 eV, against a gap of 0.02 eV in r²SCAN with spin–orbit coupling. HSE06 was made self-consistent on a thin k-mesh, which can widen a narrow gap by about 0.05 eV.", "Within 0.3 eV of their top, the valence bands have maxima at the zone-boundary point k = (0, 1, 0) (one valley). Here k is in the reciprocal axes of the conventional cell. Valleys with a barrier of under 15 meV between them count as one.", "If the real crystal has a gap, even HSE06 may leave it too narrow or closed, since the structure was relaxed without one, which can move the bonds that set it.", "The undoped crystal's own electrons and holes change the coefficient by 10 μV/K or more up to 10¹⁸ per cm³ at 600 K and up to 10¹⁹ at 900 K, and the second set's often at heavier doping and lower temperature too. Those values hang on the gap, and on giving electrons and holes the same relaxation time.", "The undoped values hang on the gap, and the coefficient above all on the assumption that electrons and holes have the same relaxation time. At 300 K the two sets disagree even in its sign, so the bands alone don't settle it. At 300 K they hold only for a perfect crystal, since a real one's defects can outnumber so few carriers.", "A null Seebeck coefficient at one doping is where the Fermi level would lie over 0.5 eV beyond the gap, which wasn't calculated.", "The highest power factor is sought among the dopings of 10¹⁷ to 10²¹ per cm³ that give the coefficient the carriers' own sign, and leave the Fermi level within 0.5 eV of the gap. At 900 K it is still rising at one of those limits. At 900 K its coefficient is under 100 μV/K in size, so the carriers' own conduction of heat would leave a poor thermoelectric.", "The remaining notes are on the crystal's structure and ground state.", "The crystal lies 11 meV per atom above another structure of this formula, one from our own calculations in space group P-1."]}, "run_times": {"this_property": ["r²SCAN+SOC single point with band energies, 5 runs (10 atoms, 270 k-points): from 15 s (bands at 8 k-points) to 30 s (bands at 75 k-points) on 16 vCPUs (AMD EPYC), summing to 1.8 min.", "Gaussian-process model of a hybrid's correction to the bands, 3 runs: 1 s each on 4 vCPUs (AMD EPYC), summing to 3 s.", "HSE06+SOC single point with band energies, 2 runs (10 atoms, 36 k-points, light settings): 2.1 min (bands at 18 k-points) and 2.2 min (bands at 12 k-points) on 16 vCPUs (AMD EPYC).", "BoltzTraP2, band interpolation and Boltzmann transport (10 atoms, 6 bands, 177 irreducible k-points): 3 s on 4 vCPUs (AMD EPYC).", "BoltzTraP2, band interpolation and search for valleys (10 atoms, 6 bands, 177 irreducible k-points): 2 s on 4 vCPUs (AMD EPYC).", "Together these used 98 vCPU-minutes."]}}